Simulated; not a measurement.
{"formula": "C14H11BrO2S", "space_group": "P2_1", "property": "band gap under pressure", "method": {"name": "r²SCAN+rVV10, from cells of slightly less and more volume with the shape and atoms relaxed, at 0 K", "program": "dft", "known_error": "In our tests of r²SCAN on nine mostly stiff crystals without moments, the gap's dE/d ln V was on average 1.0 eV from the measured one and its dE/dP 7 meV per GPa, though a soft crystal's error per GPa can be many times that."}, "notes": ["Its molecules, chains or layers are only weakly bound to one another, so the modulus, and any slope per GPa, is rough.", "The remaining notes are on the crystal's structure and ground state.", "In a crystal of molecules, the gap in r²SCAN+rVV10 was typically 35 to 45% narrower than by G₀W₀ in our tests."], "caution": "Some of these results are doubtful; see the notes after them.", "structure": {"cell": {"a": 3.897, "b": 10.627, "c": 14.573, "beta": 91}, "sites": [["C", "2a", 0.0139, 0, 0.4287], ["C", "2a", 0.0858, 0.9129, 0.3594], ["C", "2a", 0.1185, 0.9756, 0.5181], ["C", "2a", 0.1639, 0.0416, 0.0036], ["C", "2a", 0.196, 0.5398, 0.7535], ["C", "2a", 0.2204, 0.0274, 0.9088], ["C", "2a", 0.264, 0.9366, 0.0515], ["C", "2a", 0.2735, 0.8041, 0.3807], ["C", "2a", 0.304, 0.8666, 0.5412], ["C", "2a", 0.3379, 0.8975, 0.7115], ["C", "2a", 0.3626, 0.9128, 0.8848], ["C", "2a", 0.3816, 0.7826, 0.4699], ["C", "2a", 0.4211, 0.8377, 0.6332], ["C", "2a", 0.4651, 0.8504, 0.7999], ["H", "2a", 0.0337, 0.6224, 0.7426], ["H", "2a", 0.0553, 0.0432, 0.571], ["H", "2a", 0.0573, 0.1251, 0.0344], ["H", "2a", 0.1277, 0.5852, 0.5868], ["H", "2a", 0.1634, 0.9766, 0.7112], ["H", "2a", 0.2446, 0.9197, 0.1243], ["H", "2a", 0.2588, 0.5312, 0.8262], ["H", "2a", 0.336, 0.7392, 0.326], ["H", "2a", 0.4321, 0.5479, 0.715], ["H", "2a", 0.4074, 0.2572, 0.3598], ["H", "2a", 0.4677, 0.1992, 0.5141], ["O", "2a", 0.0148, 0.4267, 0.729], ["O", "2a", 0.3539, 0.2549, 0.1936], ["S", "2a", 0.4286, 0.8237, 0.9827], ["Br", "2a", 0.1247, 0.1634, 0.8289]], "relaxed_in": "r²SCAN+rVV10", "starting_structure": "a measured one from the Crystallography Open Database"}, "values": {"gap_slope_with_pressure_meV_per_GPa": -73.5, "gap_slope_with_log_volume_eV": 0.95, "least_direct_gap_slope_with_log_volume_eV": 0.75, "hydrostatic_bulk_modulus_GPa": 12.9}, "ground_state": {"method": "r²SCAN+rVV10", "program": "dft", "energy_above_hull_meV_per_atom": 246, "band_gap_eV": 2.21, "magnetic_order": "none"}, "notes_on_the_results": {"notes": ["With 2% less and more volume (steps of 0.02 in ln V), and the shape and atoms relaxed, the pressure changes by +0.28 and −0.24 GPa, which is a bulk modulus of 12.9 GPa. Each 1% of volume changes a by 0.59%, b by 0.28% and c by 0.13%, and the angles too.", "The r²SCAN+rVV10 gap changes by −20 meV when squeezed and by +18 meV when stretched, so dE/d ln V is 0.95 eV and dE/dP is −73.5 meV per GPa.", "The least direct gap changes by −18 meV when squeezed and by +12 meV when stretched, so its dE/d ln V is 0.75 eV and its dE/dP is −58.3 meV per GPa.", "A slope of under 1 eV in the volume is within the method's error, so even its sign is unsure."]}, "run_times": {"this_property": ["r²SCAN+rVV10 relaxation in a fixed cell, 9 runs (58 atoms, 64 k-points): from 49 s (1 step) to 3.0 min (10 steps) on 16 vCPUs (Intel Xeon), summing to 17 min.", "r²SCAN+rVV10 single point with band energies, 3 runs (58 atoms, 20 k-points, bands at 27 k-points): 18 to 29 s each on 16 vCPUs (Intel Xeon), summing to 65 s.", "Together these used 4.8 vCPU-hours."]}}